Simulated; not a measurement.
{"formula": "LaCeO2Se", "space_group": "P3m1", "property": "electric field gradients and quadrupole couplings", "method": {"name": "r²SCAN", "program": "dft", "known_error": "In our tests on 74 crystals, none a known magnet or with a U, 83 quadrupole couplings lay typically 10% from the measured ones, but small ones can be far off, and in four salts with nearly degenerate d orbitals Fe's Mössbauer splittings were mostly 1.6 to 3 times too large."}, "notes": ["The gradients are for atoms at rest. Vzz is the tensor's principal value of largest size. A coupling is the size of eQVzz/h, for the isotope's tabulated quadrupole moment Q (Stone, IAEA, INDC(NDS)-0833, 2021). A site's number counts its element's sites in the structure's order.", "Spin–orbit coupling is left out, which can move the gradients at and beside Ce. In our tests it moved some heavy elements' by next to nothing, and Bi's in Bi₂Se₃ by over half.", "The gradients are those of the magnetic state, whose order, uneven filling of the orbitals or slight distortion can give a site a gradient or an asymmetry that the structure's symmetry forbids. Where it makes a site's atoms differ, the largest is given. An NQR line leaves out the hyperfine field of that order, which would split it.", "The remaining notes are on the crystal's structure and ground state.", "r²SCAN leaves the 4f electron of trivalent Ce at the Fermi level, which can make an insulator a metal. A partly filled 4f shell has several states in r²SCAN, and a calculation can end in one that is up to 0.1 eV per atom above the lowest.", "Beside the open 4f shell of trivalent Ce, Eu or Yb, the gap in r²SCAN usually opens at the 4f levels, and was 4 to 8 times too narrow in our tests on five oxides.", "r²SCAN can choose the wrong magnetic order, or give one to a crystal that really has none."], "caution": "The crystal's structure or ground state is in some doubt; see the notes after the results.", "values": {"sites": {"La": {"Vzz_1e21_V_per_m2": -1.48, "asymmetry": 0.0, "Vzz_axis": "along c (towards a neighbouring O)", "isotope": "139La", "quadrupole_coupling_size_MHz": 7.38, "highest_NQR_line_MHz": 1.58}, "Ce": {"Vzz_1e21_V_per_m2": null}, "O1": {"Vzz_1e21_V_per_m2": -1.66, "asymmetry": 0.0, "isotope": "17O", "quadrupole_coupling_size_MHz": 1.03, "highest_NQR_line_MHz": 0.308}, "O2": {"Vzz_1e21_V_per_m2": -1.13, "asymmetry": 0.0, "isotope": "17O", "quadrupole_coupling_size_MHz": 0.698, "highest_NQR_line_MHz": 0.209}, "Se": {"Vzz_1e21_V_per_m2": 4.32, "asymmetry": 0.0}}}, "structure": {"cell": {"a": 4.061, "c": 7.136}, "sites": [["La", "1a", 0, 0, 0], ["Ce", "1b", "1/3", "2/3", 0.4219], ["O", "1a", 0, 0, 0.3368], ["O", "1b", "1/3", "2/3", 0.0888], ["Se", "1c", "2/3", "1/3", 0.7072]], "relaxed_in": "r²SCAN", "starting_structure": "a calculated one from the Open Quantum Materials Database"}, "ground_state": {"method": "r²SCAN", "program": "dft", "energy_above_hull_meV_per_atom": 1, "magnetic_order": "ferromagnetic", "kind_of_order_is_decided_in_this_method": false}, "notes_on_the_results": {"notes": ["In 10²¹ V/m², Vzz comes out as +2.2 (asymmetry 0.00) at Ce. That isn't given as a value, since the f shell may be partly filled, and this calculation can't be relied on for which of its orbitals are filled.", "The remaining notes are on the crystal's structure and ground state.", "The magnetic order is undecided, since the lowest states are too close to rank with confidence.", "The gap depends on the order: in r²SCAN and on the same k-points, another state, with opposed spins and no net moment, has a gap that is 0.06 eV wider."]}, "run_times": {"this_property": ["r²SCAN single point with electric field gradients (5 atoms, 576 k-points, spin-polarised): 2.5 min on 4 vCPUs (Intel Xeon)."]}}